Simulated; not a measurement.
{"formula": "Rb2PtH2", "space_group": "R-3m", "property": "band gap", "method": {"name": "HSE06, without phonons or spin–orbit coupling, but for the values that name the coupling", "program": "dft", "known_error": "In our tests on nine compounds of Pd, Pt or Ir without moments, none an oxide, fluoride or chloride, HSE06 missed the measured gap by 0.3 eV on average, either way."}, "notes": ["HSE06's band edges were sought on its k-mesh, at points where the ground state's bands lie at or near their edges, and where its own levels pointed to a narrower gap. So a place that symmetry doesn't fix is usually taken from those bands, and is only rough.", "The change that spin–orbit coupling makes to the gap is from HSE06 made self-consistent with it.", "Coordinates of k are in the reciprocal axes of the conventional cell."], "caution": "The crystal's structure or ground state is in some doubt; see the notes after the results.", "structure": {"cell": {"a": 5.192, "c": 17.674}, "sites": [["Rb", "6c", 0, 0, 0.2528], ["Pt", "3a", 0, 0, 0], ["H", "6c", 0, 0, 0.0937]], "relaxed_in": "r²SCAN+rVV10", "starting_structure": "a calculated one from the Open Quantum Materials Database"}, "values": {"band_gap_eV": 3.17, "gap_type": "indirect", "valence_top_at": "near k = (0.33, 0.33, 0)", "conduction_bottom_at": "near k = (0.44, 0, 0.01)", "least_direct_gap_eV": 3.27, "least_direct_gap_at": "near k = (0.5, 0, 0)", "band_gap_with_spin_orbit_eV": 2.92, "gap_type_with_spin_orbit": "direct, or nearly so", "least_direct_gap_with_spin_orbit_eV": 2.92}, "ground_state": {"method": "r²SCAN+rVV10", "program": "dft", "energy_above_hull_meV_per_atom": 27, "band_gap_eV": 2.43, "band_gap_with_spin_orbit_eV": 2.0, "magnetic_order": "none"}, "notes_on_the_results": {"notes": ["The remaining notes are on the crystal's structure and ground state.", "Another structure of this formula, one from Alexandria in space group I4/mmm, lies 18 meV per atom below the crystal."]}, "run_times": {"this_property": ["HSE06 single point with band energies, 2 runs (5 atoms, bands at 4 k-points): 4 s (25 k-points) and 13 s (108 k-points) on 16 vCPUs.", "HSE06+SOC single point with band energies (5 atoms, 25 k-points, bands at 4 k-points): 35 s on 16 vCPUs (Intel Xeon).", "Together these used 14 vCPU-minutes."]}}